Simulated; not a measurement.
{"material": "amorphous SiO₂/largely crystalline HfO₂ with an oxide layer of 50% Nb and 50% Tm", "family": "dipole layers between amorphous silica and largely crystalline hafnia", "design": {"dopant": "Tm", "codopant": "Nb", "share": 50}, "added_cations_1e14_per_cm2": {"Nb": 3.63, "Tm": 3.63}, "method": "Learned potentials made this structure. NEP89 quenched the two films, and PET-MAD relaxed them, and then, with every mass set to 25 u, melted the middle of the stack at 5000 K, held it at 3200 K for 4.5 ps, cooled it to 1400 K in 9 ps and then to 100 K, and relaxed it. r²SCAN in our DFT code at 500 eV (PAW, Γ point, dipole correction) then relaxed it for up to 12 steps, towards 0.12 eV/Å. Atoms tagged 0 stayed where the potentials put them, and those tagged 2 moved as one body. The undoped stacks' and crystalline oxides' values were calculated beforehand in our DFT code, with the same PAW files. A threshold shift is the vacuum step of a blank, which is the same stack with a layer of HfO₂, less this stack's. The learned potential is poor for open 4f shells, so it melted Lu in place of Tm, and only the DFT relaxation tells the two apart. There Tm is trivalent, with its 4f electrons held in the core, so their levels are left out of the gap.", "check_against_measurements": "This method missed its check: for six elements, differences between mean shifts were 0.32 V off, where 0.25 was allowed and predicting no change gives 0.44. That supports a large change's direction, and not its size. The other quantities are unchecked. No measured shift was compared for Nb. No measured shift was compared for Tm.", "limits": "There is no silicon channel, gate metal or fixed charge, and the layer was put at the interface by hand. The potentials have no explicit long-range electrostatics. PET-MAD's energies favour large dipoles more than r²SCAN's do, so it probably exaggerates differences between layers. The slab's free faces can set its gap. The melt's height is fixed by an assumed volume for each oxide, which the added thickness mostly repeats.", "note": "This is one small glass. Its step scatters from glass to glass by 0.6 to 1.2 V, depending on the layer, so only the mean of many is a prediction. A state's shares are as our DFT code divides it among the atoms, and another division would give other shares.", "caution": "Some of these results are doubtful; see the notes after them.", "zero_of_the_shifts": "The blank only adds HfO₂ to HfO₂, which should shift nothing, yet its vacuum step lies 0.26 ± 0.05 V from that of the stack with no layer, for an unknown cause. So the zero of these shifts is unsure by about that much, and those from the blank were mostly more negative than the measured ones. This layer's mean shift is negative from the blank and positive from the stack with no layer, so the calculation doesn't show which way it moves a threshold.", "threshold_shift_of_all_cells_V": {"mean": -0.153, "standard_error": 0.073, "cells": 128, "mean_from_the_stack_with_no_layer": 0.112}, "r2SCAN": {"vacuum_step_hafnia_less_silica_eV": -1.985, "slab_gap_eV": 3.136, "highest_filled_state_shares": {"O": 0.95, "Si": 0.03, "Hf": 0.0, "Tm": 0.01, "Nb": 0.0}, "lowest_empty_state_shares": {"O": 0.35, "Si": 0.01, "Hf": 0.05, "Tm": 0.0, "Nb": 0.6}, "threshold_shift_V": 0.57, "largest_force_left_eV_per_angstrom": 0.113, "dopants": {"Nb": {"effective_coordination_number": 4.52, "oxygen_bond_angstrom": 1.906, "share_of_its_oxygens_on_Si": 0.11, "share_of_its_oxygens_on_Hf": 0.67}, "Tm": {"effective_coordination_number": 4.81, "oxygen_bond_angstrom": 2.208, "share_of_its_oxygens_on_Si": 0.29, "share_of_its_oxygens_on_Hf": 0.53}}, "Si_O_Si_bridges": 44, "oxygens_on_one_Si": 8, "O_O_bonds": 0}, "structure_from_the_learned_potentials": {"cell_angstrom": [10.5, 10.5, 29.0], "elements": "O O O O O Si Si O Si Si Si O Si Si O O O Si O Si Si O O Si Si Si O O O O O Si O O O O O O O O Si O O O Si O O O O O O O O Si O O O Si Si O Si Si Si O Si O Si O O O O O Hf O O O Hf O Hf O O O O O O O Hf O O O Hf Hf O O O O Hf O O O O O O Hf Hf O Hf O Hf O O Hf O O Hf Hf O O Hf O Hf O Hf O Hf O Hf O O Hf O Hf O O Hf O O O O O O O Hf Hf O O Tm O Tm Nb O O O Tm O O O O Nb Nb O O O O O O Tm Nb", "tags": "101011000000111100101101001100010011001110100001010111001011010010110110211222221212112212212221212111111112222111222112211211122212121221211211111111111111111111111111", "positions_angstrom": [[9.656, 7.798, 10.337], [6.463, 9.793, 5.04], [8.383, 5.96, 11.946], [7.145, 3.904, 5.421], [5.89, 5.265, 12.453], [9.354, 0.897, 8.823], [5.062, 9.721, 5.878], [4.737, 3.018, 5.964], [2.286, 0.317, 5.957], [1.471, 7.931, 7.226], [6.609, 5.971, 8.313], [3.157, 4.156, 7.694], [1.446, 4.922, 11.735], [9.628, 6.288, 10.938], [1.239, 8.163, 8.803], [0.39, 3.748, 11.999], [5.326, 6.929, 7.938], [5.747, 4.28, 6.155], [2.622, 5.023, 12.859], [3.699, 2.698, 7.153], [0.385, 8.837, 9.997], [4.914, 2.118, 10.998], [3.79, 0.089, 5.321], [5.786, 1.507, 12.253], [8.681, 3.822, 5.988], [6.807, 9.943, 8.307], [10.124, 10.228, 9.642], [4.248, 8.608, 10.998], [4.597, 8.189, 5.768], [6.177, 4.528, 7.706], [0.676, 4.201, 8.332], [3.828, 1.76, 9.842], [8.748, 3.639, 7.608], [8.982, 10.395, 5.101], [0.509, 6.263, 11.774], [6.698, 5.96, 9.927], [1.889, 9.407, 6.669], [8.011, 6.479, 7.592], [9.636, 2.336, 9.572], [7.724, 0.717, 8.797], [2.147, 4.073, 9.005], [4.516, 2.015, 8.372], [4.959, 1.736, 13.661], [9.978, 0.842, 7.317], [9.97, 1.032, 5.701], [5.452, 10.163, 7.417], [8.366, 7.775, 5.278], [2.477, 2.66, 9.75], [2.732, 6.909, 6.974], [1.504, 9.103, 11.158], [0.962, 0.732, 5.093], [2.421, 6.801, 14.829], [3.26, 0.289, 10.179], [2.671, 5.271, 14.447], [9.45, 2.54, 5.342], [2.49, 1.681, 6.831], [6.553, 7.799, 11.857], [7.912, 9.303, 5.619], [5.816, 9.02, 11.117], [6.441, 9.128, 9.627], [9.066, 6.73, 6.332], [6.789, 6.217, 11.55], [4.341, 6.862, 6.629], [4.889, 5.607, 5.724], [3.032, 9.648, 11.329], [9.337, 5.275, 5.651], [9.715, 3.82, 8.884], [6.107, 10.426, 11.924], [0.046, 7.358, 6.663], [2.209, 5.076, 10.273], [9.391, 5.077, 9.85], [7.828, 9.237, 7.252], [9.537, 9.392, 22.42], [4.12, 5.701, 20.208], [9.25, 2.401, 20.263], [0.15, 0.642, 22.141], [6.869, 7.641, 23.511], [5.717, 2.392, 23.95], [4.278, 2.39, 22.431], [2.909, 9.383, 23.893], [9.254, 9.467, 20.274], [0.465, 5.892, 23.956], [6.712, 2.385, 20.216], [5.718, 5.895, 23.95], [4.946, 7.728, 18.67], [1.552, 2.502, 20.101], [6.87, 4.142, 23.516], [2.908, 5.886, 23.904], [7.96, 7.714, 14.716], [0.151, 4.14, 22.144], [9.534, 2.392, 22.423], [3.084, 7.448, 19.641], [2.872, 0.64, 21.945], [5.398, 4.14, 22.135], [2.909, 2.382, 23.909], [3.924, 3.819, 18.002], [9.536, 5.892, 22.419], [4.09, 2.483, 20.303], [0.466, 2.389, 23.96], [1.563, 5.868, 19.967], [6.517, 1.005, 18.12], [9.238, 0.733, 18.217], [9.192, 7.581, 18.482], [1.933, 7.767, 16.492], [0.036, 5.919, 18.6], [10.01, 2.018, 14.263], [10.297, 9.394, 18.398], [5.399, 7.638, 22.125], [4.28, 5.888, 22.43], [2.875, 7.628, 21.945], [8.156, 2.396, 23.888], [7.74, 7.773, 19.862], [0.872, 2.015, 16.738], [3.114, 6.482, 17.642], [1.618, 7.637, 23.53], [1.616, 4.137, 23.536], [8.125, 4.142, 21.932], [1.371, 8.079, 18.639], [5.246, 5.796, 18.021], [8.125, 0.646, 21.931], [6.866, 0.642, 23.514], [9.246, 5.817, 20.325], [2.787, 0.742, 19.878], [8.156, 9.392, 23.881], [2.684, 4.198, 19.796], [3.322, 9.274, 16.293], [7.875, 0.634, 19.781], [2.873, 4.13, 21.952], [0.466, 9.39, 23.958], [4.282, 9.388, 22.422], [9.337, 4.181, 18.329], [1.618, 0.638, 23.532], [4.032, 0.948, 18.323], [0.153, 7.642, 22.136], [7.909, 4.233, 19.795], [5.718, 9.392, 23.944], [8.157, 5.896, 23.883], [1.103, 0.345, 18.976], [8.127, 7.64, 21.929], [3.595, 9.395, 20.216], [6.807, 6.008, 19.517], [5.396, 0.642, 22.129], [0.092, 2.335, 18.699], [3.72, 0.187, 14.691], [0.378, 9.357, 16.484], [6.702, 9.484, 19.836], [9.057, 3.338, 12.99], [1.544, 4.294, 15.205], [5.898, 3.943, 13.997], [0.129, 0.76, 15.421], [3.975, 4.534, 15.164], [3.366, 10.103, 12.839], [1.623, 0.264, 14.575], [8.411, 6.005, 15.823], [0.113, 6.408, 16.66], [6.43, 6.041, 16.548], [6.414, 3.921, 18.259], [7.965, 4.401, 14.522], [7.411, 9.287, 15.472], [5.426, 2.375, 18.779], [8.774, 10.498, 15.235], [5.63, 9.993, 15.343], [1.39, 4.035, 18.108], [7.084, 2.472, 12.54], [7.262, 8.914, 17.241], [3.38, 1.907, 15.841], [5.198, 9.629, 17.738], [2.539, 3.371, 16.501]]}, "structure_after_r2SCAN": {"cell_angstrom": [10.5, 10.5, 29.0], "elements": "O O O O O Si Si O Si Si Si O Si Si O O O Si O Si Si O O Si Si Si O O O O O Si O O O O O O O O Si O O O Si O O O O O O O O Si O O O Si Si O Si Si Si O Si O Si O O O O O Hf O O O Hf O Hf O O O O O O O Hf O O O Hf Hf O O O O Hf O O O O O O Hf Hf O Hf O Hf O O Hf O O Hf Hf O O Hf O Hf O Hf O Hf O Hf O O Hf O Hf O O Hf O O O O O O O Hf Hf O O Tm O Tm Nb O O O Tm O O O O Nb Nb O O O O O O Tm Nb", "tags": "101011000000111100101101001100010011001110100001010111001011010010110110211222221212112212212221212111111112222111222112211211122212121221211211111111111111111111111111", "positions_angstrom": [[9.608, 7.78, 10.321], [6.463, 9.793, 5.04], [8.363, 5.946, 11.927], [7.145, 3.904, 5.421], [5.883, 5.208, 12.44], [9.328, 0.897, 8.81], [5.062, 9.721, 5.878], [4.737, 3.018, 5.964], [2.286, 0.317, 5.957], [1.471, 7.931, 7.226], [6.609, 5.971, 8.313], [3.157, 4.156, 7.694], [1.463, 4.927, 11.558], [9.608, 6.276, 10.92], [1.206, 8.158, 8.793], [0.432, 3.729, 11.739], [5.326, 6.929, 7.938], [5.747, 4.28, 6.155], [2.713, 4.911, 12.599], [3.699, 2.698, 7.153], [0.325, 8.822, 9.967], [4.787, 1.962, 10.996], [3.79, 0.089, 5.321], [5.719, 1.422, 12.223], [8.681, 3.822, 5.988], [6.807, 9.943, 8.307], [10.067, 10.214, 9.63], [4.203, 8.608, 10.853], [4.597, 8.189, 5.768], [6.177, 4.528, 7.706], [0.676, 4.201, 8.332], [3.752, 1.72, 9.788], [8.748, 3.639, 7.608], [8.982, 10.395, 5.101], [0.495, 6.24, 11.751], [6.692, 5.93, 9.922], [1.889, 9.407, 6.669], [8.011, 6.479, 7.592], [9.606, 2.331, 9.578], [7.698, 0.735, 8.782], [2.153, 4.099, 8.97], [4.516, 2.015, 8.372], [4.967, 1.648, 13.666], [9.978, 0.842, 7.317], [9.97, 1.032, 5.701], [5.452, 10.163, 7.417], [8.366, 7.775, 5.278], [2.469, 2.713, 9.762], [2.732, 6.909, 6.974], [1.447, 9.075, 11.121], [0.962, 0.732, 5.093], [2.31, 6.746, 14.439], [3.115, 0.243, 9.935], [2.588, 5.204, 14.163], [9.45, 2.54, 5.342], [2.49, 1.681, 6.831], [6.458, 7.746, 11.842], [7.912, 9.303, 5.619], [5.775, 8.976, 11.063], [6.474, 9.094, 9.612], [9.066, 6.73, 6.332], [6.76, 6.178, 11.54], [4.341, 6.862, 6.629], [4.889, 5.607, 5.724], [2.968, 9.641, 11.126], [9.337, 5.275, 5.651], [9.719, 3.811, 8.876], [6.087, 10.342, 11.917], [0.046, 7.358, 6.663], [2.214, 5.211, 10.123], [9.356, 5.061, 9.84], [7.828, 9.237, 7.252], [9.179, 9.156, 21.889], [3.822, 5.464, 19.715], [8.915, 2.19, 19.723], [-0.208, 0.407, 21.61], [6.511, 7.406, 22.98], [5.359, 2.156, 23.42], [3.92, 2.154, 21.9], [2.551, 9.148, 23.362], [8.858, 9.202, 19.727], [0.107, 5.657, 23.425], [6.375, 2.17, 19.73], [5.36, 5.66, 23.42], [4.794, 7.424, 18.17], [1.235, 2.249, 19.562], [6.512, 3.907, 22.985], [2.55, 5.651, 23.373], [7.838, 7.533, 14.452], [-0.207, 3.905, 21.613], [9.176, 2.157, 21.892], [2.821, 7.202, 19.122], [2.514, 0.405, 21.414], [5.04, 3.904, 21.604], [2.551, 2.147, 23.378], [3.608, 3.617, 17.592], [9.178, 5.657, 21.888], [3.757, 2.24, 19.806], [0.108, 2.154, 23.429], [1.288, 5.66, 19.52], [6.216, 0.801, 17.622], [8.921, 0.511, 17.723], [8.85, 7.268, 17.954], [1.656, 7.651, 16.064], [-0.215, 5.714, 18.169], [9.928, 1.709, 13.618], [9.932, 9.138, 17.881], [5.041, 7.403, 21.594], [3.922, 5.653, 21.899], [2.517, 7.392, 21.414], [7.798, 2.16, 23.357], [7.328, 7.571, 19.29], [0.525, 1.873, 16.215], [2.842, 6.3, 17.195], [1.26, 7.402, 22.999], [1.258, 3.902, 23.005], [7.767, 3.906, 21.4], [1.032, 7.857, 18.207], [4.949, 5.517, 17.419], [7.767, 0.411, 21.4], [6.508, 0.407, 22.983], [8.947, 5.548, 19.818], [2.452, 0.496, 19.339], [7.798, 9.157, 23.35], [2.371, 3.968, 19.329], [3.067, 9.127, 16.04], [7.536, 0.416, 19.255], [2.515, 3.894, 21.421], [0.108, 9.154, 23.427], [3.924, 9.153, 21.891], [9.005, 4.017, 17.757], [1.26, 0.402, 23.001], [3.728, 0.75, 17.824], [-0.205, 7.407, 21.605], [7.61, 4.006, 19.246], [5.36, 9.156, 23.413], [7.799, 5.66, 23.352], [0.765, 0.095, 18.447], [7.769, 7.404, 21.398], [3.319, 9.159, 19.647], [6.517, 5.734, 18.942], [5.038, 0.406, 21.598], [-0.233, 2.084, 18.178], [3.559, 0.072, 14.462], [0.044, 9.11, 15.997], [6.304, 9.305, 19.385], [8.997, 3.261, 12.582], [1.354, 4.236, 14.753], [5.918, 3.886, 13.999], [-0.096, 0.544, 14.903], [3.768, 4.463, 15.052], [3.345, 10.222, 12.571], [1.462, -0.045, 14.25], [8.334, 5.803, 15.548], [-0.031, 6.219, 16.234], [6.176, 5.628, 15.926], [6.108, 3.651, 17.693], [8.051, 4.192, 14.269], [7.214, 9.102, 15.11], [5.102, 2.155, 18.298], [8.501, 10.372, 14.79], [5.378, 9.68, 15.049], [1.056, 3.854, 17.659], [6.991, 2.421, 12.382], [7.122, 8.782, 16.914], [3.046, 1.789, 15.457], [4.937, 9.403, 17.369], [2.215, 3.255, 16.088]]}, "notes_on_the_results": {"known_limit": "Where our DFT code holds a lanthanide's 4f shell in the core, it uses pslibrary's PAW files with an added f projector. That projector was set by agreement with VASP, so a repeat in VASP isn't wholly independent. "}, "run_times": ["melt and quench of 2 cells with the learned potential PET-MAD, 64 runs (168 atoms): 2,195 to 6,364 s each on 4 vCPUs (AMD EPYC, Intel Xeon).", "r²SCAN relaxation in our DFT code, 128 runs (168 atoms): 156 to 834 s each on 16 vCPUs (AMD EPYC, Intel Xeon).", "HSE06 single point in our DFT code, 4 runs (168 atoms): 662 to 961 s each on 16 vCPUs (AMD EPYC)."]}